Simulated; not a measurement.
{"formula": "CuCo2Se4", "space_group": "Fd-3m", "property": "orbital make-up of the electronic states", "method": {"name": "r²SCAN, with Löwdin's projections of the states", "program": "our DFT code", "known_error": "In our tests on 61 crystals, our DFT code and VASP agreed within 0.05 eV on a centre and 1 point on a share nine times in ten, but another choice of orbitals often changes a share by 10 to 60% of itself, and typically moves a centre by 0.1 eV, or by 0.3 for an early metal's d and 0.7 for a metal's p."}, "notes": ["Our DFT code projects the states on free atoms' orbitals, made orthogonal by Löwdin's method, and our own script averages over energy, so counts and shares are approximate.", "A shell's centre is the mean energy of the middle 80% of its filled states, over all its element's atoms, and its marks are the means around their 10% and 90% points. Its count includes its share of the bonds, so a formally empty shell has one too.", "Energies are from the Fermi level, and states are counted down to −12 eV, or −17 for Se 4p. A shell may have gaps between its marks, so its centre is a mean and needn't be a level. Weight in a distant band can pull a mark far out, and the centre too.", "Densities of states are of both spins, and are converged to about 5%, except beside narrow peaks and in dips. Those at the Fermi level are averaged over about 0.1 eV, so beside a steep edge they take in its tail.", "The rest of the states lies in shells that aren't named, such as most elements' outer s, or in no orbital, as between the atoms. Most metals' empty p shells aren't projected on, so their neighbours' counts and shares take in part of that weight.", "These states are calculated without spin–orbit coupling, which would split Se 4p."], "structure": {"origin_choice": 2, "cell": {"a": 9.953}, "sites": [["Cu", "8a", 0.125, 0.125, 0.125], ["Co", "16d", 0.5, 0.5, 0.5], ["Se", "32e", 0.2619, 0.2619, 0.2619]], "relaxed_in": "r²SCAN", "starting_structure": "a calculated one, made by putting other elements into a structure from the Materials Project or the Crystallography Open Database and relaxing it with the learned potential PET-OMat"}, "values": {"filled_shells": {"Cu 3d": {"electrons_per_atom": 9.6, "centre_eV": -2.71, "lower_mark_eV": -4.1, "upper_mark_eV": -1.6}, "Co 3d": {"electrons_per_atom": 7.7, "centre_eV": -1.73, "lower_mark_eV": -3.9, "upper_mark_eV": -0.7}, "Se 4p": {"electrons_per_atom": 4.5, "centre_eV": -3.75, "lower_mark_eV": -6.0, "upper_mark_eV": -1.0}}, "states_at_the_fermi_level_per_eV_per_atom": 0.48, "mean_states_per_eV_per_atom_in_ranges_from_the_fermi_level": {"−1.5 to 0 eV": 1.17, "−0.3 to 0 eV": 0.51, "0 to 0.3 eV": 0.34, "0 to 1.5 eV": 0.36}, "shares_at_the_fermi_level_percent": {"Se 4p": 56, "Co 3d": 32, "Cu 3d": 9, "the rest": 3}, "states_at_the_fermi_level_per_eV_per_atom_of_its_element": {"Cu 3d": 0.31, "Co 3d": 0.54, "Se 4p": 0.46}}, "ground_state": {"method": "r²SCAN", "program": "our DFT code", "energy_above_hull_meV_per_atom": 0, "magnetic_order": "none"}, "notes_on_the_results": {"notes": ["Within 1.5 eV of the Fermi level the density of states, per eV and atom and averaged over about 0.1 eV, is highest (2.88) at −1.15 eV. It stays above half of that from −1.33 to −0.98 eV. Within 1.5 eV of the Fermi level it is lowest (0.012) at +0.65 eV."]}, "run_times": {"this_property": ["Our DFT code, r²SCAN single point with density of states (14 atoms, 6×6×6 k-mesh, 12×12×12 k-mesh for the density of states): 19 s on 16 vCPUs (AMD EPYC)."]}}